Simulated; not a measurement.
{"formula": "Ca3Al2P4", "space_group": "C2/c", "property": "doping limits", "method": {"name": "r²SCAN supercells of the charged native defects, at one k-point, corrected for their size, and set against HSE06's band edges", "program": "VASP 6.6.1, with our DFT code for the band edges and the permittivity, and pydefect 0.10.1 for the correction", "known_error": "Where two crystals' limits differed by 0.75 eV or more, the one with the lower value had reached the higher measured carrier density in 26 of 26 p-type pairs, mostly against three oxides, and 36 of 47 n-type ones, and in wide gaps the limits can be too hopeful by 0.7 eV or more."}, "notes": ["The limits are from vacancies of Ca, Al and P; interstitial Ca, Al and P; the antisites P on Ca, P on Al, Ca on P, Al on Ca, Ca on Al and Al on P. Net charges are in brackets, with any spin. With its electrons paired, each is taken at its usual charges, or, if it has none, at growing charges of both signs, up to one that is too great for it, and beyond 4 only as far as its ions' full charges lead. Unpaired electrons are tried where one of those states has a level for them. A listed state needn't be the defect's stable one anywhere in the gap, and at a high charge may include carriers that the host traps beside it. The supercell has 54 atoms, and its images lie 9.8 Å apart. There, at one mean-value k-point, away from Γ, VASP relaxed 99 defect structures with PBEsol, and then, with r²SCAN, each defect's best at each charge that it held. A relaxation stops, often at its first step in the second functional, once it is predicted to gain under 4 meV more in the first or 8 meV in the second, and that gain is counted. One that runs out of steps may have up to 50 meV left. The size correction (after Kumagai and Oba) uses a static permittivity of 14 to 22 by axis.", "A limit is the Fermi level at which the first of these native defects costs nothing, and says nothing of whether a dopant dissolves or is shallow.", "The remaining notes are on the crystal's structure and ground state.", "The gap in r²SCAN is typically 20 to 30% too narrow, by our tests."], "values": {"host_band_gap_eV": 1.93, "p_type_limit_above_valence_band_eV": -0.2, "n_type_limit_below_conduction_band_eV": -0.15, "growth_for_these_limits": "the best for each doping"}, "structure": {"cell": {"a": 12.631, "b": 9.821, "c": 6.46, "beta": 90.39}, "sites": [["Ca", "4e", 0, 0.0986, 0.25], ["Ca", "8f", 0.1206, 0.3708, 0.972], ["Al", "8f", 0.2037, 0.124, 0.5892], ["P", "8f", 0.1136, 0.3281, 0.4765], ["P", "8f", 0.1558, 0.0859, 0.9359]], "relaxed_in": "r²SCAN", "starting_structure": "a calculated one from the Materials Project"}, "ground_state": {"method": "r²SCAN", "program": "our DFT code", "energy_above_hull_meV_per_atom": 0, "magnetic_order": "none"}, "notes_on_the_results": {"notes": ["Aligned by the mean electrostatic potential, HSE06's valence-band top lies 0.26 eV below r²SCAN's, and its conduction-band bottom 0.11 eV above r²SCAN's, whose gap is 1.56 eV with the supercell's settings. The chemical potentials are bounded by the crystal's competing phases, calculated in our DFT code with r²SCAN at 0 K. Any lower form of its own formula is ignored.", "p-type limit: −0.20 eV, counted from the valence-band top into the gap, and so inside the band. Only with the Fermi level there would interstitial Al (3+) and P on Al (2+) cost nothing. By HSE06's edges that is too near the edge to tell whether p-type doping is hindered. This is in the growth that favours p-type doping most, with chemical potentials, counted from the elements at 0 K, of −2.00 eV for Ca, −1.24 eV for Al and −0.56 eV for P, in equilibrium with solid Ca₃AlP₃ (structure by analogy). The limit depends on how stable solid Ca₃AlP₃ really is, for which only a predicted structure was used.", "In that growth, with the Fermi level at the valence-band top, the formation energies, in the order in which the donors would pin it, are 0.59 eV for interstitial Al (3+), 0.40 eV for P on Al (2+), 1.43 eV for the P vacancy (3+), 1.22 eV for interstitial Ca (2+), 3.17 eV for Ca on P (5+), 2.57 eV for Ca on P (4+, spin 1/2), 1.48 eV for the P vacancy (2+, spin 1/2), 2.25 eV for interstitial P (3+), 1.60 eV for interstitial Al (2+, spin 1/2), 2.46 eV for Ca on P (3+), 2.11 eV for interstitial P (2+, spin 1/2), 1.18 eV for P on Al (+, spin 1/2), 1.34 eV for Al on Ca (+), 1.38 eV for interstitial P (+), 1.66 eV for the P vacancy (+), 3.68 eV for Ca on P (2+, spin 1/2), 2.12 eV for P on Ca (+), 2.78 eV for interstitial Ca (+, spin 1/2) and 5.19 eV for Ca on P (+). Where a defect costs more at a greater charge, by these energies it never takes that charge with the Fermi level in the gap. Interstitial Al (3+) has 4 P at 2.37 to 2.43 Å.", "n-type limit: −0.15 eV, counted from the conduction-band bottom into the gap, and so inside the band. Only with the Fermi level there would the Ca vacancy (2−) and the Al vacancy (3−) cost nothing. By HSE06's edges that is too near the edge to tell whether n-type doping is hindered. This is in the growth that favours n-type doping most, with chemical potentials, counted from the elements at 0 K, of −1.19 eV for Ca, 0.00 eV for Al and −1.79 eV for P, in equilibrium with elemental Al.", "In that growth, with the Fermi level at the conduction-band bottom, the formation energies, in the order in which the acceptors would pin it, are 0.31 eV for the Ca vacancy (2−), 0.46 eV for the Al vacancy (3−), 1.01 eV for Al on P (2−), 2.03 eV for the P vacancy (3−), 1.46 eV for the Al vacancy (2−, spin 1/2), 0.78 eV for Ca on Al (−), 4.12 eV for P on Ca (5−), 2.85 eV for P on Ca (3−), 2.00 eV for the P vacancy (2−, spin 1/2), 3.79 eV for interstitial P (3−), 1.40 eV for Al on P (−, spin 1/2), 1.60 eV for the P vacancy (−), 3.67 eV for P on Ca (2−, spin 1/2), 1.98 eV for interstitial P (−), 6.16 eV for Ca on P (3−), 5.45 eV for Ca on P (2−, spin 1/2), 3.84 eV for P on Ca (−) and 5.16 eV for Ca on P (−). Where a defect costs more at a greater charge, by these energies it never takes that charge with the Fermi level in the gap. Around the Ca vacancy (2−), its 6 nearest P (at first 2.84 to 3.29 Å away) move by up to 0.2 Å outwards and 0.1 Å inwards, and its nearest Al (at first 3.36 Å away) moves about 0.1 Å inwards.", "P on Ca (3+) and P on Ca (2+) are left out, since each doesn't hold that charge here, and takes electrons from the valence band or from distant atoms. Interstitial P (2−) and P on Ca (4−) are left out, since each doesn't hold that charge here, and gives electrons to the conduction band or to distant atoms. Whether a defect holds a charge was tested only in PBEsol or r²SCAN, so a state that is left out might be held with the Fermi level between r²SCAN's band edge and HSE06's. Both limits lie beyond r²SCAN's own band edges, so such a state could pin the Fermi level sooner. A hole or an electron in a wide orbital that is made of a band's own states is taken to move with that band's edge from r²SCAN to HSE06. The formation energies above include that change, which is 0.11 eV for the P vacancy (2−, spin 1/2), 0.22 eV for Ca on P (−), 0.45 eV for Ca on P (3−) and 0.22 eV for Ca on P (2−, spin 1/2)."]}, "run_times": {"this_property": ["Our DFT code, r²SCAN single point (18 atoms, 24 k-points): 9 s on 4 vCPUs (Intel Xeon Platinum 8375C).", "Our DFT code, HSE06 single point with band energies (18 atoms, 36 k-points, bands at 1 k-point): 3.3 min on 16 vCPUs (AMD EPYC).", "Our DFT code, r²SCAN single point with band energies (18 atoms, 50 k-points, bands at 4 k-points): 17 s on 4 vCPUs (Intel Xeon 6975P-C).", "Our DFT code, r²SCAN DFPT Γ-point phonons, permittivity and Born charges with their ground state (18 atoms, 48 k-points, further k-points of its own for the field's response): 5.5 min on 4 vCPUs (Intel Xeon 6975P-C).", "pydefect, finite-size charge corrections, 137 runs: 2 to 3 s each on 4 vCPUs, summing to 6.1 min.", "Its runs, timed or not, include those on the perfect crystal, and any on an element, but not those behind its hull of competing phases."]}}